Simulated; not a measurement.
{"material": "Fm-3m ScSb(100) on Pm-3m YPt₃(100)", "family": "joints between two conductors", "design": {"substrate": "YPt3", "film": "ScSb", "fit": 1}, "method": "One abrupt interface between two stoichiometric slabs in vacuum, at 0 K, with the film strained to the substrate. Indices are on the axes of each space group's standard setting. Each crystal was relaxed beforehand in r²SCAN+rVV10 in VASP. The learned potential PET-MAD ranked its faces and endings, and with D3 chose the arrangement, and but for magnetic metals and some other magnets set the film's thinning and inner displacements and each slab's far face, which DFT holds as they are. r²SCAN+rVV10 in our DFT code (PAW, 480 eV, dipole correction) relaxed up to 6 Å on each side of the interface, and the same atoms of each slab alone, for up to three pairs of endings. The values are those of the pair with the highest work of separation less the cost of its two cuts, which is the potential's less what the bare slabs gain in DFT.", "check_against_measurements": {"summary": "The works were compared with published values for 30 pairs. The 6 pairs of solid elements, whose values rest on estimated surface energies, were 0.27 J/m² off (root mean square), but the 24 of a metal on a carbide, nitride or boride, mostly measured as liquid drops and then raised by 28% (the median by which the solid metals' calculated surface energies exceed their liquids' measured surface tensions), were 1.3 J/m² too high on average, and their differences hardly beat predicting none (1.15 against 1.26 J/m²). The work functions of 41 faces, nearly all of elements, were 0.31 eV off, and 0.11 eV too low on average. Works between other compounds, and the distance, are unchecked. About a fifth of the library was added after this comparison: most of its magnets, ordered alloys and semimetals, every crystal of over 24 atoms, and those with Pr, Nd or a noble gas.", "properties": {"work of separation": {"bar": "missed, with an error in a change of 1.18 J/m², against a bar of 0.45 and 1.44 for predicting no change", "least_change_taken_as_resolved": "1.45 J/m²"}, "contact potential": {"bar": "missed, with an error in a change of 0.41 eV, against a bar of 0.30 and 0.82 for predicting no change", "least_change_taken_as_resolved": "0.45 eV"}}}, "warnings": ["Nothing tests whether the two crystals would react, or whether this interface could be grown. Other faces, endings or oxygen contents can give very different values."], "substrate": {"formula": "YPt3", "space_group": "Pm-3m", "lattice_lengths_A": [4.088, 4.088, 4.088], "face": "(100)", "cells_in_the_ending": 1, "outer_planes_before_relaxing": "Pt₂, YPt at 2.0 Å", "bare_work_function_eV": 5.36}, "film": {"formula": "ScSb", "space_group": "Fm-3m", "lattice_lengths_A": [5.872, 5.872, 5.872], "face": "(100)", "cells_in_the_ending": 1, "outer_planes_before_relaxing": "ScSb, ScSb at 2.9 Å", "note": "The lattice lengths are the unstrained crystal's, and the bare levels the strained film's.", "bare_work_function_eV": 4.34}, "fit": "1 cell of ScSb(100) on 1 of YPt₃(100), with [01-1] along [010], in 16.7 Å² and 20 atoms; the film is strained by −1.5% and −1.5% in the plane and +0.8% along its normal", "values": {"work_of_separation_J_per_m2": 3.31, "shortest_distance_across_A": 2.81, "contact_potential_eV": -1.03}, "standard_errors": {}, "definitions": {"work_of_separation_J_per_m2": "The energy to part the interface into two relaxed slabs, with the film still strained.", "shortest_distance_across_A": "The shortest distance between an atom of the substrate and one of the film.", "contact_potential_eV": "The film's work function less the substrate's, on the bare faces that join."}, "search": ["the learned potential PET-MAD, with D3's dispersion, relaxed 32 placings of 2 pairs of endings, and has a work of separation of 3.69 J/m² for this one", "YPt₃ ends, before relaxing and in one cell of its face, in Pt₂, YPt at 2.0 Å", "ScSb ends, before relaxing and in one cell of its face, in ScSb, ScSb at 2.9 Å"], "other_endings": [], "bonding": "shortest distance across 2.81 Å (Sb–Pt, the film's atom first); contacts within 1.17 times their covalent radii and 0.7 Å of both atoms' shortest: Sb–Pt 23.9 per nm² at 2.81 Å, Sc–Pt 23.9 per nm² at 2.90 Å", "structure": {"cell_A": [[4.088, 0.0, 0.0], [0.0, 4.088, 0.0], [0.0, 0.0, 34.56]], "symbols": "Y Pt Pt Pt Y Pt Pt Pt Y Pt Pt Pt Sc Sb Sc Sb Sc Sb Sc Sb", "substrate_atoms": 12, "positions_from_the_learned_potential_A": [[4.09, 0.0, 6.58], [2.04, 2.05, 6.88], [0.0, 2.05, 8.77], [2.04, 0.0, 8.77], [4.09, 0.0, 10.83], [2.04, 2.05, 10.85], [0.0, 2.04, 12.87], [2.04, 4.09, 12.87], [4.09, 4.09, 14.92], [2.04, 2.04, 14.89], [4.09, 2.04, 17.05], [2.04, 4.08, 17.05], [0.0, 0.01, 27.66], [2.05, 2.05, 27.98], [2.05, 2.05, 24.91], [0.01, 0.01, 24.82], [0.01, 0.01, 21.9], [2.05, 2.05, 21.96], [2.04, 2.04, 19.05], [4.09, 4.09, 18.96]], "relaxed_positions_A": [[4.09, 0.0, 6.58], [2.04, 2.05, 6.88], [0.0, 2.05, 8.77], [2.04, 0.0, 8.77], [4.09, 0.0, 10.83], [2.04, 2.05, 10.85], [0.0, 2.04, 12.87], [2.04, 4.09, 12.87], [4.09, 4.09, 14.91], [2.04, 2.04, 14.88], [4.09, 2.04, 17.02], [2.04, 4.08, 17.02], [0.0, 0.01, 27.68], [2.05, 2.05, 28.01], [2.05, 2.05, 24.93], [0.0, 0.0, 24.84], [0.0, 0.0, 21.91], [2.05, 2.05, 21.98], [2.05, 2.04, 19.07], [4.09, 4.09, 18.94]], "largest_force_eV_per_A": 0.023}, "run_times": ["structure search with the learned potential PET-MAD and D3 (20 atoms): 97 s on 16 vCPUs (AMD EPYC).", "r²SCAN+rVV10 relaxation of a slab in our DFT code, 3 runs (8 to 20 atoms): 22 to 32 s each on 16 vCPUs (AMD EPYC, Intel Xeon).", "r²SCAN+rVV10 single point of a slab in our DFT code, 3 runs (8 to 20 atoms): 7 to 31 s each on 16 vCPUs (AMD EPYC, Intel Xeon)."]}